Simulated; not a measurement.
{"material": "amorphous Nb₃₅La₃₄Zr₃₁ oxide", "family": "amorphous high-κ oxides", "design": {"base": "La", "second": "Nb", "second_percent": 35, "third": "Zr", "third_percent": 31, "fourth": null, "fourth_percent": 0, "nitrogen": 0}, "nominal_atomic_percent": {"La": 11.31, "Nb": 11.65, "O": 66.72, "Zr": 10.32}, "method": "One cell of this glass, which learned potentials quenched from the melt and DFT then relaxed. One cell's values scatter about the glass's. Springs kept the hot anions from pairing. So fast a quench leaves more disorder than a real glass has, and the composition may really crystallise or unmix. VASP then calculated the cells in r²SCAN+rVV10 at one k-point, without spin. A cell counts as relaxed if no force is over 0.15 eV/Å. A learned potential proposes how the ions follow a strain or a field, and directions in which it slides are pinned. That can leave one cell's modulus a fifth too high. The moduli are Voigt's averages, an upper bound. Neighbours are counted within 1.32 times the cation's usual distance to its three nearest anions, and their means are over the cations. The mean bond length averages each kind of bond's median. The formation energy is from the elements' crystals and molecules, whose runs had their own cutoff and k-meshes, with no correction. The electrons' responses are plain r²SCAN's. The spectrum is of independent electrons on a finer mesh, with the empty bands raised by HSE06's shift. Tauc's line is fitted where α is 30,000 to 200,000 per cm, and no gap is given where it ends well below the cells' lowest transitions. The index is at 633 nm, from ε∞ in a finite field, with that spectrum's dispersion.", "check_against_measurements": {"summary": "Against measurements on dense films and bulk glasses of oxides and oxynitrides, this method's mean error, and its root-mean-square error in a change, were: density 1% low and 5% (45 cases); Young's modulus 18% low and 21% (29 cases); index 1% high and 3% (34 cases); dielectric constant κ 3% low and 37% (76 cases); Tauc gap 13% low and 23% (31 cases, and 1 with no value). Over amorphous materials of all sorts, they were 1% high and 2% for 50 bond lengths, and 1% high and 13% for 53 coordination numbers. No formation energy or thermal conductivity was compared.", "properties": {"density": {"bar": "met", "least_change_taken_as_resolved": "12%"}, "Young's modulus": {"bar": "missed, with an error in a change of 21% (23% among films), against a bar of 11% and 64% for predicting no change", "least_change_taken_as_resolved": "26%"}, "refractive index": {"bar": "missed, with an error in a change of 4.1% among films, against a bar of 3.5% and 19% for predicting no change", "least_change_taken_as_resolved": "7%"}, "dielectric constant κ": {"bar": "missed, with an error in a change of 37% (45% among films), against a bar of 15% and 90% for predicting no change", "least_change_taken_as_resolved": "57%"}, "Tauc gap": {"bar": "missed, with an error in a change of 23%, against a bar of 9% and 39% for predicting no change", "least_change_taken_as_resolved": "26%"}, "mean bond length": {"bar": "missed, with an error in a change of 2.7% among films, against a bar of 2% and 22% for predicting no change", "least_change_taken_as_resolved": "4%"}, "mean coordination number": {"bar": "missed, with an error in a change of 13% (15% among films), against a bar of 10% and 69% for predicting no change", "least_change_taken_as_resolved": "17%"}}}, "known_limit": "In the comparison with measurements, five of nine films with much La or Zr had a calculated κ of 1.6 to 1.8 times the measured one, though two of LaLuO₃ had a third too little. So a rise in κ that comes from adding either may not be real.", "atoms_in_the_cell": {"La": 12, "Nb": 12, "O": 68, "Zr": 10}, "density_g_per_cm3": 5.527, "youngs_modulus_gpa": 93.802, "mean_coordination": 6.412, "mean_bond_length_angstrom": 2.231, "formation_energy_ev_per_atom": -3.434, "static_dielectric_constant": 21.993, "refractive_index": 2.131, "tauc_gap_ev": 4.442, "bulk_modulus_gpa": 89.592, "shear_modulus_gpa": 35.383, "electronic_dielectric_constant": 4.369, "hse06_gap_between_levels_at_gamma_ev": 4.645, "failures": [], "structure_from_the_learned_potential": {"cubic_cell_side_angstrom": 11.315, "positions_angstrom": {"La": [[7.898, 8.124, 3.77], [11.21, 7.442, 9.288], [2.919, 1.391, 4.581], [4.663, 9.494, 9.707], [9.553, 4.071, 10.158], [8.838, 4.374, 3.653], [4.308, 8.501, 4.545], [10.78, 9.927, 1.807], [2.785, 4.29, 7.574], [7.04, 0.474, 4.871], [5.62, 2.664, 10.381], [2.46, 5.296, 3.034]], "Nb": [[10.674, 2.493, 6.287], [0.892, 8.153, 5.389], [5.039, 4.312, 4.993], [10.867, 6.603, 1.53], [2.798, 10.928, 1.644], [8.639, 0.837, 8.607], [4.798, 0.845, 7.409], [5.494, 2.438, 2.256], [1.796, 10.238, 7.685], [5.735, 6.148, 1.744], [2.269, 3.145, 0.169], [3.335, 6.007, 10.359]], "O": [[6.169, 0.889, 0.936], [7.528, 5.782, 7.317], [0.893, 7.765, 1.592], [6.603, 1.718, 7.167], [6.868, 3.23, 1.069], [7.992, 6.563, 10.441], [9.185, 2.678, 8.119], [5.045, 4.449, 2.796], [2.556, 5.127, 0.63], [11.015, 9.059, 4.214], [7.269, 5.91, 2.815], [10.038, 8.837, 10.821], [1.288, 10.407, 0.384], [4.501, 5.785, 8.808], [1.862, 5.946, 9.216], [3.252, 3.61, 9.861], [2.433, 1.242, 0.099], [9.206, 6.499, 4.792], [6.131, 9.948, 3.423], [8.051, 1.549, 10.303], [9.306, 4.055, 6.086], [5.104, 0.659, 9.265], [1.33, 0.536, 2.749], [9.316, 0.936, 6.433], [6.268, 8.05, 8.57], [7.091, 4.069, 9.164], [5.19, 4.018, 6.872], [3.393, 1.932, 7.051], [9.56, 2.947, 1.734], [11.186, 5.372, 2.846], [4.035, 0.885, 2.498], [0.545, 0.958, 5.801], [1.527, 3.145, 2.047], [1.417, 0.424, 8.699], [3.538, 7.727, 10.769], [6.425, 8.27, 5.65], [3.736, 10.463, 7.736], [5.415, 5.64, 11.232], [1.816, 8.942, 8.899], [0.534, 2.787, 10.647], [10.175, 0.188, 9.258], [10.471, 0.786, 0.787], [6.602, 7.983, 1.506], [4.252, 10.197, 0.595], [10.853, 2.928, 4.389], [7.381, 1.72, 3.023], [2.388, 9.252, 5.896], [4.288, 6.985, 2.481], [6.759, 9.609, 10.813], [6.974, 3.96, 5.056], [5.12, 2.339, 4.193], [4.599, 6.077, 4.983], [9.221, 7.915, 7.655], [10.065, 0.37, 3.524], [0.261, 6.88, 6.601], [8.539, 9.89, 5.438], [8.264, 10.525, 1.517], [10.795, 5.823, 11.167], [9.359, 7.757, 1.839], [2.033, 7.155, 4.379], [4.19, 2.919, 0.917], [0.609, 3.333, 7.257], [7.555, 10.686, 8.024], [2.903, 9.725, 2.989], [3.07, 3.811, 4.957], [10.197, 5.421, 8.553], [0.11, 9.696, 6.794], [4.89, 0.027, 5.659]], "Zr": [[7.396, 3.697, 7.082], [8.204, 8.328, 0.014], [6.503, 6.087, 9.123], [11.18, 1.985, 2.577], [9.555, 6.108, 6.725], [6.137, 10.215, 1.432], [0.582, 0.668, 10.549], [10.377, 10.808, 5.323], [7.544, 8.835, 7.18], [8.284, 1.339, 1.178]]}}, "structure_relaxed_by_dft": {"cubic_cell_side_angstrom": 11.284, "positions_angstrom": {"La": [[7.888, 8.104, 3.754], [11.174, 7.424, 9.262], [2.911, 1.366, 4.578], [4.633, 9.455, 9.67], [9.497, 4.069, 10.164], [8.829, 4.37, 3.635], [4.294, 8.498, 4.554], [10.727, 9.902, 1.795], [2.779, 4.301, 7.554], [7.016, 0.454, 4.863], [5.613, 2.658, 10.362], [2.46, 5.289, 3.044]], "Nb": [[10.647, 2.488, 6.278], [0.865, 8.138, 5.367], [5.028, 4.302, 4.986], [10.859, 6.588, 1.524], [2.776, 10.891, 1.621], [8.603, 0.833, 8.572], [4.784, 0.818, 7.398], [5.477, 2.415, 2.271], [1.768, 10.22, 7.655], [5.735, 6.12, 1.729], [2.274, 3.139, 0.183], [3.324, 5.993, 10.337]], "O": [[6.151, 0.9, 0.923], [7.511, 5.765, 7.291], [0.926, 7.738, 1.584], [6.577, 1.716, 7.158], [6.867, 3.235, 1.065], [7.975, 6.516, 10.442], [9.173, 2.672, 8.096], [5.05, 4.429, 2.8], [2.54, 5.118, 0.637], [10.964, 9.044, 4.174], [7.276, 5.89, 2.792], [10.018, 8.819, 10.803], [1.284, 10.37, 0.375], [4.48, 5.793, 8.766], [1.859, 5.946, 9.179], [3.252, 3.619, 9.841], [2.436, 1.231, 0.101], [9.213, 6.498, 4.773], [6.113, 9.916, 3.421], [8.042, 1.556, 10.28], [9.287, 4.038, 6.053], [5.063, 0.649, 9.255], [1.318, 0.527, 2.737], [9.27, 0.943, 6.403], [6.275, 8.039, 8.574], [7.072, 4.056, 9.138], [5.182, 4.013, 6.863], [3.395, 1.926, 7.041], [9.539, 2.964, 1.703], [11.169, 5.343, 2.836], [4.044, 0.889, 2.487], [0.549, 0.934, 5.804], [1.552, 3.127, 2.065], [1.407, 0.448, 8.665], [3.504, 7.712, 10.761], [6.403, 8.228, 5.642], [3.716, 10.415, 7.714], [5.392, 5.618, 11.178], [1.789, 8.937, 8.889], [0.537, 2.787, 10.63], [10.14, 0.171, 9.212], [10.431, 0.79, 0.772], [6.578, 7.963, 1.495], [4.237, 10.182, 0.583], [10.841, 2.911, 4.378], [7.351, 1.718, 3.018], [2.362, 9.251, 5.866], [4.298, 6.962, 2.466], [6.731, 9.588, 10.785], [6.957, 3.942, 5.034], [5.113, 2.322, 4.208], [4.548, 6.061, 4.968], [9.208, 7.882, 7.652], [10.014, 0.388, 3.507], [0.274, 6.844, 6.584], [8.511, 9.851, 5.431], [8.239, 10.483, 1.51], [10.788, 5.797, 11.131], [9.343, 7.734, 1.83], [2.014, 7.15, 4.357], [4.18, 2.922, 0.924], [0.622, 3.339, 7.222], [7.496, 10.665, 7.989], [2.905, 9.718, 2.994], [3.059, 3.787, 4.938], [10.166, 5.387, 8.53], [0.086, 9.643, 6.769], [4.858, 11.274, 5.646]], "Zr": [[7.382, 3.682, 7.06], [8.175, 8.301, 0.015], [6.478, 6.07, 9.099], [11.159, 1.996, 2.56], [9.545, 6.077, 6.711], [6.12, 10.192, 1.424], [0.582, 0.676, 10.513], [10.343, 10.78, 5.295], [7.533, 8.805, 7.157], [8.268, 1.348, 1.164]]}}, "run_times": ["melt and quench on the learned potential PET-MAD-S 1.6 (with VASP's single points, to correct its pressure), 6 runs (96 to 102 atoms): 7,508 to 12,985 s each on 4 vCPUs (AMD EPYC).", "r²SCAN+rVV10 relaxation in VASP, 6 runs (96 to 102 atoms): 638 to 3,351 s each on 16 vCPUs (AMD EPYC, Intel Xeon).", "r²SCAN response to a field in VASP, 4 runs (96 to 102 atoms): 2,077 to 5,948 s each on 16 vCPUs (AMD EPYC, Intel Xeon).", "r²SCAN+rVV10 force constants in VASP, 4 runs (96 to 102 atoms): 1,009 to 2,380 s each on 16 vCPUs (AMD EPYC, Intel Xeon).", "r²SCAN+rVV10 elastic constants in VASP, 6 runs (96 to 102 atoms): 1,149 to 2,209 s each on 16 vCPUs (AMD EPYC, Intel Xeon).", "HSE06 levels in VASP, 4 runs (96 to 102 atoms): 482 to 623 s each on 16 vCPUs (AMD EPYC, Intel Xeon).", "r²SCAN optical spectrum in VASP, 4 runs (96 to 102 atoms): 1,052 to 1,597 s each on 16 vCPUs (AMD EPYC, Intel Xeon)."]}